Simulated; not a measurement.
{"material": "amorphous Y₃₉Hf₃₈La₂₃ oxynitride with 45% N", "nominal_atomic_percent": {"Hf": 15.97, "La": 9.67, "N": 26.09, "O": 31.89, "Y": 16.39}, "how_its_cells_were_made": "The learned potential PET-MAD-S 1.6 cooled 6 melts of about 100 atoms (starting temperature 4400 to 4500 K) at 98 to 290 K/ps, with its pressure corrected to DFT's, to 45% of their starting temperature, and then to 300 K in a few ps. VASP, in r²SCAN+rVV10 without spin, then relaxed each glass's atoms and volume at 0 K. Springs kept the hot anions from pairing. So fast a quench leaves more disorder than a real glass has, and the composition may really crystallise or unmix.", "cell": "Number 5 of 6. One cell's values scatter about the glass's.", "atoms_in_the_cell": {"Hf": 16, "La": 10, "N": 26, "O": 32, "Y": 16}, "structure": {"method": "A learned potential's quench, last relaxed in r²SCAN+rVV10 by our DFT code.", "cubic_cell_side_angstrom": 11.624, "positions_angstrom": {"Hf": [[4.4, 2.98, 9.58], [1.77, 10.07, 11.61], [5.58, 2.7, 6.76], [8.38, 11.03, 4.63], [3.23, 4.18, 0.89], [3.3, 0.15, 8.86], [7.8, 10.29, 1.71], [11.18, 7.72, 9.2], [8.39, 4.22, 2.74], [7.09, 7.84, 4.08], [8.7, 6.97, 11.25], [1.29, 2.03, 7.52], [6.13, 1.65, 3.78], [10.67, 4.71, 0.54], [4.94, 10.27, 3.59], [6.5, 4.87, 0.13]], "La": [[4.59, 7.85, 6.23], [2.68, 1.76, 3.35], [5.18, 4.88, 3.56], [11.19, 11.2, 9.22], [11.06, 2.58, 4.36], [1.83, 9.62, 6.7], [8.85, 1.59, 7.18], [4.9, 8.85, 9.89], [8.63, 8.55, 7.13], [8.54, 2.03, 11.03]], "N": [[6.81, 6.56, 10.59], [11.3, 8.57, 7.38], [1.19, 4.51, 0.66], [6.35, 3.41, 10.35], [6.77, 3.12, 2.45], [3.4, 9.74, 4.84], [7.03, 11.5, 3.16], [2.52, 6.56, 6.35], [11.1, 6.57, 1.36], [4.56, 0.59, 3.1], [0.66, 8.92, 10.35], [8.46, 5.17, 0.81], [4.51, 4.11, 7.87], [2.47, 2.02, 9.35], [6.57, 9.45, 5.24], [4.92, 5.38, 1.32], [4.72, 2.94, 4.95], [8.86, 0.52, 9.38], [9.39, 10.13, 3.11], [5.01, 1.21, 8.19], [0.51, 0.03, 11.36], [3.3, 2.18, 0.81], [10.99, 2.24, 7.86], [3.77, 9.82, 1.89], [3.46, 10.84, 10.64], [1.49, 11.56, 7.8]], "O": [[8.96, 11.59, 0.59], [7.46, 5.73, 3.77], [6.73, 1.11, 5.76], [10.71, 3.16, 10.73], [4.06, 9.97, 7.84], [0.5, 4.81, 4.81], [0.47, 1.18, 2.77], [6.49, 8.76, 2.4], [9.6, 0.92, 4.98], [6.94, 6.71, 6.69], [5.14, 7.18, 4.01], [3.48, 4.59, 10.49], [7.32, 3.78, 7.11], [6.42, 10.57, 0.04], [2.81, 4.22, 3.11], [10.27, 3.52, 2.15], [4.66, 7.0, 8.47], [2.52, 7.04, 2.1], [0.59, 9.59, 1.76], [10.16, 5.92, 10.28], [8.74, 8.65, 0.72], [9.05, 3.7, 4.62], [1.46, 4.15, 7.63], [0.93, 6.19, 9.42], [10.16, 5.73, 7.27], [8.5, 10.79, 6.72], [1.65, 2.27, 5.54], [9.07, 7.53, 4.79], [9.27, 8.42, 9.58], [0.44, 7.65, 4.06], [3.32, 7.85, 11.26], [6.83, 9.6, 8.64]], "Y": [[2.88, 5.7, 8.56], [11.13, 4.4, 8.77], [2.1, 8.9, 3.19], [2.56, 4.33, 5.66], [6.07, 10.96, 7.11], [4.57, 7.64, 1.47], [0.23, 6.67, 6.02], [10.93, 11.39, 1.71], [4.58, 0.12, 0.76], [8.11, 10.27, 10.28], [1.4, 6.86, 11.59], [8.49, 5.32, 5.86], [1.28, 2.15, 11.26], [10.35, 8.12, 2.77], [6.3, 5.5, 8.51], [1.03, 5.63, 2.86]]}}, "density": {"method": "The volume that VASP's r²SCAN+rVV10 gave after the learned potential's quench.", "known_error": "It was 4% from the measured density (root mean square) in 45 oxide glasses and dense films.", "g_per_cm3": 6.92}, "thermal_conductivity": {"method": "Calculated by the harmonic theory of Allen and Feldman, in r²SCAN+rVV10 without spin, by our plane-wave PAW DFT code. That relaxed the cell's atoms again at its volume, to 0.003 eV/Å, and found its force constants by perturbation theory, at 500 eV and Γ. They were interpolated to 4×4×4 wavevectors, with the long-ranged forces of the Born charges. A mode's diffusivity sums its couplings to the others by the heat flux, and we gave that sum's delta function a Gaussian's standard deviation of 0.93 meV, which is four spacings of the lower half of the modes. The modes have Bose–Einstein statistics, and the structure is frozen at every temperature. Anharmonicity, the long free paths of sound waves, any electrons' heat and a film's interfaces are left out.", "known_error": "It usually reads low, and it failed its check on films. For about 55 bulk oxide glasses at room temperature, it gave a median 0.8 of the measured value, and 0.65 to 1.1 for eight in ten. About a quarter of those were measured as diffusivities, which we multiplied by our own heat capacities. For 19 oxide and nitride films the median was 0.8 too, but that range was 0.5 to 1.6, and it predicted the changes between one laboratory's films no better than assuming none. In–Zn and In–Ga–Zn oxides read 0.45 to 0.75, and no oxide of Hf or Zr could be checked. Other temperatures are nearly unchecked, and the cold values can be much lower still, as Si₃N₄'s was at 100 K.", "cautions": ["Some of these results are doubtful; see the notes after them."], "at_300_k_w_per_m_k": 0.744, "along_x_y_and_z_at_300_k_w_per_m_k": [0.727, 0.738, 0.765], "by_temperature_w_per_m_k": {"100 K": 0.42, "150 K": 0.549, "200 K": 0.639, "250 K": 0.701, "300 K": 0.744, "400 K": 0.796, "500 K": 0.824, "600 K": 0.841}, "notes_on_the_results": {"cautions": ["In this cell, some interpolated modes away from Γ are imaginary, and are left out."]}}, "dielectric_response": {"method": "Perturbation theory in r²SCAN+rVV10 by our DFT code, on a shifted 2×2×2 mesh, with the ions' part from the harmonic modes at Γ. One soft mode can dominate that part in a cell.", "known_error": "These weren't themselves checked against measurements. In 356 oxide cells both constants were a median 2% above those of a method in VASP, whose static constant erred by about 25% against measured oxides. That one was 1.6 to 1.8 times too high for five of nine films with much La or Zr, and only 0.4 to 0.6 of the four highest measured constants, those of Nb₂O₅, SrTa₂O₆, LaLuO₃ and a bismuth borate.", "electronic_dielectric_constant": 5.27, "static_dielectric_constant": 27.1, "mean_born_charges_e": {"Hf": 4.25, "La": 4.11, "N": -3.21, "O": -2.66, "Y": 3.72}}, "notes_on_the_results": {"remarks": ["2 of the 6 melts showed Bragg peaks at first, and ended amorphous only when cooled again, faster."]}, "run_times": ["r²SCAN+rVV10 relaxation, perturbation theory with a field and Allen–Feldman sums in our DFT code (100 atoms): 866 s on 16 vCPUs (AMD EPYC)."]}